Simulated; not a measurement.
{"formula": "AgAsSe2", "space_group": "R-3m", "property": "relaxed structure and ground state", "method": {"name": "optB88-vdW", "program": "VASP 6.6.1", "in_general": "The crystal is relaxed with density functional theory in VASP, a plane-wave PAW code, using optB88-vdW, a nonlocal van der Waals functional, with spin. DFT starts from a learned potential's guess (PET-MAD or PET-OMat) where that lies near the starting structure, and from the starting structure too where the guess goes far. A few collinear magnetic orders are tried wherever a moment survives, and the relaxation keeps the starting symmetry unless such an order lowers it. All this is at 0 K, for perfectly ordered crystals, without zero-point energy, spin–orbit coupling or a Hubbard U. VASP gives the energies, forces and stresses, and our own optimiser moves the atoms and the cell, with the stress corrected for the finite cutoff."}, "values": {"volume_Å3_per_atom": 21.91, "density_g_per_cm3": 6.46, "formation_energy_eV_per_atom": -0.083, "band_gap_eV": 0.0, "magnetic_order": "none"}, "structure": {"cell": {"a": 3.933, "c": 19.623}, "sites": [["Ag", "3a", 0, 0, 0], ["As", "3b", 0, 0, 0.5], ["Se", "6c", 0, 0, 0.2465]], "relaxed_in": "optB88-vdW", "starting_structure": "a measured one from the Crystallography Open Database", "before_relaxation": {"space_group": "R-3m", "cell": {"a": 3.915, "c": 20.376}, "sites": [["Ag", "3a", 0, 0, 0], ["As", "3b", 0, 0, 0.5], ["Se", "6c", 0, 0, 0.24]]}}, "measured": ["Measured at an unlisted temperature: a = 3.915 Å and c = 20.376 Å (Izvestiya Vysshikh Uchebnykh Zavedenii, Khimiya i Khimicheskaya Tekhnologiya 28, 7, 1985; COD 1509200). The relaxed volume is 2.8% smaller. In the measured cell, the relaxed fractional coordinates put every atom within 0.14 Å of its measured place."], "notes_on_the_results": {"notes": ["Relaxed AgAsSe₂: space group R-3m, 4 atoms in the primitive cell, 21.91 Å³ per atom, 6.46 g/cm³", "Neighbours: Ag has 6 Se at 2.84 Å [AgSe₆ octahedron]. As has 6 Se at 2.76 Å [AsSe₆ octahedron]. Se has 3 As at 2.76 Å and 3 Ag at 2.84 Å. The shortest Ag–Ag distance is 3.93 Å.", "Formation energy: −0.083 eV per atom, from fcc Ag (space group Fm-3m), grey As (space group R-3m) and trigonal Se (space group P3_121).", "Magnetism: no moments. No lower state came from starting with parallel spins.", "Band gap (optB88-vdW): none, as the valence and conduction bands overlap, by at least 0.11 eV. The density of states at the Fermi level, averaged over about 0.1 eV, is 0.08 per eV per atom."]}, "run_times": {"this_calculation": ["VASP, optB88-vdW single point, 3 runs (4 atoms, light settings): from 26 s (64 k-points, spin-polarised) to 35 s (256 k-points, spin-polarised) on 16 vCPUs, summing to 89 s.", "The learned potential PET-OMat, finite-difference Hessian to precondition DFT's relaxation, 3 runs (4 atoms): 10 to 12 s each on 4 vCPUs (AMD EPYC), summing to 33 s.", "VASP, optB88-vdW relaxation, 3 runs (4 atoms): from 62 s (108 k-points, 4 steps) to 4.7 min (1,372 k-points, 3 steps) on 16 vCPUs, summing to 6.8 min.", "VASP, optB88-vdW single point with band energies (4 atoms, 500 k-points, bands at 730 k-points): 3.0 min on 16 vCPUs (AMD EPYC).", "Together these used 3.0 vCPU-hours."]}}